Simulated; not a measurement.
{"formula": "PuS2", "space_group": "P4/nmm", "property": "relaxed structure and formation energy", "method": {"name": "r²SCAN", "program": "dft", "known_error": "On compounds of Pa to Cm in our tests, with or without rVV10, it missed over 50 measured formation enthalpies by 0.07 to 0.08 eV per atom and 147 volumes by 2.2% on average."}, "notes": ["A learned potential took the relaxation's first steps, and DFT finished it. No distortion of lower symmetry was looked for, except any that an order of spins or orbitals brings, so the crystal may be unstable against one.", "The values with spin–orbit coupling rest on a further run, with no atom moved and the spins started along c. All the others leave it out. With Pa to Cm we haven't tested the coupling's effect on the formation energy against measurement, and it can differ much between functionals and between programs.", "The hull is built from a list of measured and predicted phases of these elements, in the same method. Most of those were relaxed by a learned potential and then loosely by DFT, which in a few left the potential's cell as it was.", "In our tests the cohesive energies of Th to Cm missed by up to 1 eV per atom.", "The density takes Pu's mass number as 244.", "The states at the Fermi level are averaged over about 0.1 eV.", "A label such as S1 counts that element's sites, in the structure's order.", "A real form can lie above another if it is made at high pressure or temperature. DFT can also misrank two forms, as r²SCAN puts rutile above anatase, and hcp Co above bcc.", "A partly filled 5f shell has several states in r²SCAN, and a calculation can end in one that is up to 0.1 eV per atom above the lowest, with another gap and another ranking of the magnetic orders.", "The moments on plutonium are the spins alone, without the orbital moment, which opposes the spin and is usually as large or larger. The real moments on plutonium, and their order, may be quite different, or they may vanish. With five 5f electrons plutonium's real moment is about 1 μB at most, and with six it is zero, so a larger spin here doesn't mean a larger real moment.", "Plutonium has no stable isotope, so this crystal is radioactive.", "r²SCAN puts the filled 5f levels of plutonium too high and the empty ones too low, which can close a gap.", "r²SCAN can give a metal moments that are too large, or that the real one lacks, and can choose the wrong order."], "caution": "Some of these results are doubtful; see the notes after them.", "values": {"formation_energy_eV_per_atom": -1.767, "energy_above_hull_meV_per_atom": 66, "cohesive_energy_eV_per_atom": 4.82, "band_gap_eV": 0.0, "states_at_fermi_level_per_eV_per_atom": 0.34, "unenhanced_sommerfeld_coefficient_mJ_per_K2_per_mol_of_atoms": 0.8, "density_g_per_cm3": 8.28, "volume_Å3_per_atom": 20.61, "magnetic_order": "antiferromagnetic", "kind_of_order_is_decided_in_this_method": false, "net_moment_μB_per_formula_unit": 0.0, "formation_energy_with_spin_orbit_eV_per_atom": -1.75, "band_gap_with_spin_orbit_eV": 0.0, "states_at_fermi_level_with_spin_orbit_per_eV_per_atom": 0.4, "dimensions_of_bonding": 3, "is_polar": false, "nearest_neighbours_Å": {"S–S": 2.8, "Pu–S": 2.89}, "neighbours": {"Pu": "9 S (4 at 2.89, 4 at 2.90 and 1 at 2.91 Å)", "S1": "4 S at 2.80 Å and 4 Pu at 2.90 Å", "S2": "5 Pu (4 at 2.89 and 1 at 2.91 Å)"}, "shortest_distances_of_other_pairs_Å": {"Pu–Pu": 3.97}, "lowest_mixture_of_other_formulas": [{"formula": "Pu3S5", "space_group": "Pnma", "share_of_atoms": 0.667, "formation_energy_eV_per_atom": -2.052, "structure_is_by_analogy": true}, {"formula": "PuS3", "space_group": "P2_1/m", "share_of_atoms": 0.333, "formation_energy_eV_per_atom": -1.395, "structure_is_by_analogy": true}], "energy_above_that_mixture_meV_per_atom": 66}, "measured": ["Measured on PuS2 (phase not stated): density 7.97 g/cm³ (pycnometry)."], "structure": {"origin_choice": 2, "cell": {"a": 3.966, "c": 7.858}, "sites": [["Pu", "2c", 0.25, 0.25, 0.2698], ["S", "2a", 0.75, 0.25, 0], ["S", "2c", 0.25, 0.25, 0.6396]], "relaxed_in": "r²SCAN", "before_relaxation": {"source": "a calculated one from the Materials Project", "space_group": "P4/nmm", "origin_choice": 2, "cell": {"a": 3.973, "c": 7.77}, "sites": [["Pu", "2c", 0.25, 0.25, 0.2665], ["S", "2a", 0.75, 0.25, 0], ["S", "2c", 0.25, 0.25, 0.6398]]}}, "notes_on_the_results": {"notes": ["Through its 9 S, Pu shares faces with 4 Pu, edges with 8 Pu, and corners with 4 Pu.", "The formation energy is relative to distorted δ-Pu (not its usual form, antiferromagnetic in r²SCAN, unlike the real metal) and orthorhombic S₈.", "Another structure of this formula, one from Alexandria in space group Pbcm, lies 53 meV per atom below the crystal. That structure has a formation energy of −1.820 eV per atom and 22.2 Å³ per atom, and is listed with 12 atoms in its primitive cell. On its own mesh of k-points, that structure's gap is zero in r²SCAN (a full calculation may find another magnetic order, and a gap that differs by about 1 eV).", "The relaxed crystal is itself among the listed phases, one from the Materials Project, and the Materials Project or the COD lists a sample in its space group.", "The magnetic order is undecided, since the lowest states are too close to rank with confidence."]}, "run_times": {"relaxation_and_ground_state": ["r²SCAN single point, 13 runs (spin-polarised): from 13 s (6 atoms, 150 k-points, light settings) to 67 s (6 atoms, 784 k-points) on 4 vCPUs (AMD EPYC), summing to 6.8 min.", "r²SCAN single point, 4 runs (spin-polarised): from 18 s (12 atoms, 192 k-points, light settings) to 1.7 min (24 atoms, 96 k-points, light settings) on 16 vCPUs (AMD EPYC), summing to 2.7 min.", "r²SCAN relaxation, 3 runs (spin-polarised): from 51 s (6 atoms, 784 k-points, 5 steps) to 89 s (12 atoms, 392 k-points, 4 steps) on 16 vCPUs (AMD EPYC), summing to 3.3 min.", "r²SCAN single point with band energies (12 atoms, 392 k-points, bands at 111 k-points, spin-polarised): 36 s on 16 vCPUs (AMD EPYC).", "r²SCAN single point with density of states (12 atoms, 98 k-points, 784-point k-mesh for the density of states, spin-polarised): 17 s on 16 vCPUs (AMD EPYC).", "r²SCAN+SOC single point with density of states (12 atoms, 98 k-points, 784-point k-mesh for the density of states): 2.4 min on 16 vCPUs (AMD EPYC).", "Together these used 2.9 vCPU-hours."]}}